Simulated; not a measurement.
{"formula": "KNa3Pa4O12", "space_group": "Im-3", "property": "band gap", "method": {"name": "HSE06, without phonons or spin–orbit coupling, but for the values that name the coupling", "program": "dft", "known_error": "In our three tests on gaps that end in an empty f level, HSE06 without spin–orbit coupling lay 0 to 1.1 eV above the measured optical gap."}, "notes": ["The change that spin–orbit coupling makes to the gap is from HSE06 made self-consistent with it.", "The remaining notes are on the crystal's structure and ground state.", "Few compounds of Pa have been made, so a missing competing phase is likelier than usual."], "values": {"band_gap_eV": 5.01, "gap_type": "indirect", "valence_top_at": "Γ", "conduction_bottom_at": "H", "least_direct_gap_eV": 5.21, "least_direct_gap_at": "Γ", "band_gap_with_spin_orbit_eV": 4.38, "least_direct_gap_with_spin_orbit_eV": 4.52}, "structure": {"cell": {"a": 8.427}, "sites": [["K", "2a", 0, 0, 0], ["Na", "6b", 0, 0.5, 0.5], ["Pa", "8c", 0.25, 0.25, 0.25], ["O", "24g", 0, 0.1984, 0.2934]], "relaxed_in": "r²SCAN", "starting_structure": "a calculated one from the Alexandria database"}, "ground_state": {"method": "r²SCAN", "program": "dft", "energy_above_hull_meV_per_atom": 7, "band_gap_eV": 3.44, "band_gap_with_spin_orbit_eV": 2.84, "magnetic_order": "none"}, "run_times": {"this_property": ["HSE06 single point with band energies, 2 runs (20 atoms, 3×3×3 k-mesh): 34 s (bands at 1 k-point) and 51 s (bands at 3 k-points) on 16 vCPUs (AMD EPYC).", "HSE06+SOC single point with band energies (20 atoms, 3×3×3 k-mesh, bands at 1 k-point): 2.3 min on 32 vCPUs (AMD EPYC).", "Together these used 96 vCPU-minutes."]}}